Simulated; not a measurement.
{"formula": "Rb2PdI3Br", "space_group": "Amm2", "property": "refractive index and optical absorption", "method": {"name": "r²SCAN+rVV10 by independent particles, moved to HSE06's gap, without excitons, local fields, phonons or spin–orbit coupling", "program": "dft", "known_error": "In our tests on 54 crystals with direct gaps over 1.2 eV, it missed the refractive index measured below the gap by 3% on average, while Abbe numbers were about a quarter too high, and absorption near the edge was often only half the measured."}, "notes": ["If p, d or f levels of I form a band edge, spin–orbit coupling mixes them, which can brighten a weak or forbidden transition, though not one that parity forbids, and can shrink the spread between polarisations.", "The onsets share the error of HSE06's gap. In our tests on nine compounds of Pd, Pt or Ir without moments, none an oxide, fluoride or chloride, HSE06 missed the measured gap by 0.3 eV on average, either way.", "Coordinates of k are in the reciprocal axes of the conventional cell."], "caution": "Some of these results are doubtful; see the notes after them.", "structure": {"cell": {"a": 4.659, "b": 10.761, "c": 11.609}, "sites": [["Rb", "4d", 0, 0.2346, 0], ["Pd", "2b", 0.5, 0, 0.2491], ["I", "2b", 0.5, 0, 0.4736], ["I", "4e", 0.5, 0.2455, 0.2493], ["Br", "2b", 0.5, 0, 0.0338]], "relaxed_in": "r²SCAN+rVV10", "starting_structure": "a calculated one from the Open Quantum Materials Database"}, "values": {"refractive_index_at_long_wavelengths": 1.94, "electronic_permittivity": 3.75, "refractive_index_at_589_nm": 2.07, "refractive_index_at_589_nm_by_polarisation": {"along a": 1.74, "along b": 2.24, "along c": 2.17}, "birefringence_at_long_wavelengths": 0.347, "birefringence_at_589_nm": 0.5, "abbe_number": null, "onset_of_direct_absorption_at_1_per_μm_eV": 2.74, "onset_above_band_gap_eV": 0.95, "onset_of_direct_absorption_at_10_per_μm_eV": 2.96, "direct_absorption_at_589_nm_per_μm": 0, "efficiency_of_an_ideal_solar_cell_0.5_μm_thick_by_direct_absorption_percent": 5.5}, "ground_state": {"method": "r²SCAN+rVV10", "program": "dft", "energy_above_hull_meV_per_atom": 32, "magnetic_order": "none"}, "notes_on_the_results": {"notes": ["Every transition is moved up by 0.90 eV, which makes the least direct gap 2.03 eV, as in HSE06. The band gap in HSE06 is 1.78 eV, and without phonons nothing is absorbed between the two.", "The transition across r²SCAN+rVV10's least direct gap, at the zone-boundary point k = (0, 0, 1), is forbidden or nearly so: its Kane energy 2|p|²/m is under 0.01 eV. The first transition at that point whose mean Kane energy is 1 eV or more lies 1.43 eV higher.", "Direct absorption that is under 1 per μm, but can still matter in a thick piece, begins at the least direct gap of 2.03 eV.", "Some polarisation reaches 1 per μm at 2.70 eV, and at 5.22 eV all of them do, a spread of 2.52 eV. By axis, it is first reached at 5.22 eV along a, 2.70 eV along b and 2.71 eV along c.", "Up to 9 eV, the mean ε₂, smoothed by 0.1 eV, has peaks of 2.3 at 3.0 eV, 3.6 at 3.5 eV, 2.8 at 4.7 eV and 5.0 at 8.5 eV.", "The mean index rises by 0.1681 from 656 to 486 nm, for an Abbe number of 6.3, which doesn't count, since the crystal absorbs at or near those wavelengths.", "Sunlight (AM1.5G) offers 20.1 mA/cm² above the band gap of 1.78 eV, of which a film 500 nm thick on a mirror, with no reflection at its front, absorbs 4.1 by direct transitions. With only the radiative loss of a perfect absorber with that gap, a film's efficiency would be 5.5%.", "Spin–orbit coupling, which is left out, narrows the least direct gap by 0.11 eV, and may move the onsets by as much.", "The remaining notes are on the crystal's structure and ground state.", "In our tests on compounds of Rh, Ir, Pd, Pt or Au with oxygen or a halogen, so narrow a gap in r²SCAN+rVV10 was typically 45 to 65% narrower than HSE06's, which may itself be too wide."]}, "run_times": {"this_property": ["HSE06 single point with band energies (7 atoms, 54 k-points, bands at 5 k-points): 35 s on 16 vCPUs (Intel Xeon).", "r²SCAN+rVV10 single point with independent-particle optics (7 atoms, 54 k-points, 101 bands, k·p interpolation between the k-points): 1.9 min on 4 vCPUs (Intel Xeon).", "r²SCAN+rVV10 single point with independent-particle optics (7 atoms, 54 k-points, 1 k-point for the optics, 19 empty bands): 46 s on 4 vCPUs (Intel Xeon).", "Together these used 20 vCPU-minutes."]}}